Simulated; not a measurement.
{"formula": "AgSbSO2F6", "space_group": "P2_1/c", "property": "Mössbauer parameters", "of": {"nucleus": "121Sb"}, "method": {"name": "r²SCAN", "program": "dft", "known_error": "In our tests its isomer shifts missed 16 measured ones by 0.5 mm/s on average, and its quadrupole couplings missed 83 measured ones of various elements, three of them Sb's, by 10% in the median."}, "notes": ["The parameters are for atoms at rest. Velocities are for the γ ray of 37.13 keV. The coupling is eQVzz, for the ground level's tabulated quadrupole moment Q of −543 mb (Stone, IAEA, INDC(NDS)-0833, 2021).", "The isomer shift is against InSb, from the density at the nucleus by a straight line that is fitted to the measured shifts of 16 sites. In our tests that line put InSb itself at +0.47 mm/s, and not at zero. How well it ranks similar crystals hasn't been tested.", "Spin–orbit coupling is left out, which can move the gradients at and beside Sb. In our tests it moved some heavy elements' by next to nothing, and Bi's in Bi₂Se₃ by over half.", "The remaining notes are on the crystal's structure and ground state.", "r²SCAN puts Cu's and Ag's filled d levels too high, so such a compound's gap is typically 1 to 2 eV too narrow, and can close.", "With spin–orbit coupling a gap in r²SCAN is usually too narrow, so it needn't be nearer the real one than the gap without."], "caution": "The crystal's structure or ground state is in some doubt; see the notes after the results.", "structure": {"cell": {"a": 7.535, "b": 8.099, "c": 13.231, "beta": 123.58}, "sites": [["Ag", "4e", 0.2068, 0.2426, 0.4666], ["Sb", "4e", 0.132, 0.7407, 0.3742], ["S", "4e", 0.5019, 0.575, 0.7259], ["O", "4e", 0.3639, 0.0459, 0.6449], ["O", "4e", 0.4174, 0.0707, 0.1508], ["F", "4e", 0.0789, 0.6925, 0.4958], ["F", "4e", 0.0698, 0.5344, 0.881], ["F", "4e", 0.1588, 0.2008, 0.2479], ["F", "4e", 0.1745, 0.714, 0.7481], ["F", "4e", 0.2005, 0.5146, 0.3747], ["F", "4e", 0.4245, 0.7188, 0.9928]], "relaxed_in": "r²SCAN", "starting_structure": "a calculated one from the Materials Project"}, "values": {"sites": {"Sb": {"isomer_shift_mm_per_s": 9.75, "quadrupole_coupling_mm_per_s": 0.36, "Vzz_1e21_V_per_m2": -0.83, "asymmetry": 0.28, "Vzz_axis": "at 18° to its shortest bond (to F)"}}}, "ground_state": {"method": "r²SCAN", "program": "dft", "energy_above_hull_meV_per_atom": 1, "magnetic_order": "none"}, "notes_on_the_results": {"notes": ["By Löwdin's projections, Sb's valence shell holds 0.88 s and 1.46 p electrons, of which the p orbital along the axis of Vzz holds 0.49 electrons, and the two across it 0.49 each on average. These counts move charge from anions to cations, so they compare only between sites with like neighbours, and to about 0.03 electron. In our tests an imbalance of under 0.2 electron followed the gradient poorly. In a few test crystals an s electron was worth about −19 mm/s of shift, and a p electron +1.", "The remaining notes are on the crystal's structure and ground state.", "The ground state's band edges weren't searched for again with spin–orbit coupling, so its gap with that may be too wide."]}, "run_times": {"this_property": ["r²SCAN single point with electric field gradients (44 atoms, 60 k-points): 23 s on 16 vCPUs (AMD EPYC).", "r²SCAN single point (44 atoms, 60 k-points): 33 s on 16 vCPUs (AMD EPYC).", "Together these used 15 vCPU-minutes."]}}